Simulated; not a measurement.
{"formula": "TiAs2O7", "space_group": "C2/c", "property": "band gap", "method": {"name": "HSE06, without phonons or spin–orbit coupling, but for the values that name the coupling", "program": "dft", "known_error": "In our tests on 35 oxides of early transition metals to which it gave over 4 eV, HSE06's gap was always wider than the measured one, mostly an edge of absorption, by 1.0 eV on average."}, "notes": ["HSE06's band edges were sought on its k-mesh, at points where the ground state's bands lie at or near their edges, and where its own levels pointed to a narrower gap. So a place that symmetry doesn't fix is usually taken from those bands, and is only rough.", "Coordinates of k are in the reciprocal axes of the conventional cell."], "structure": {"cell": {"a": 6.903, "b": 7.972, "c": 9.46, "beta": 103.97}, "sites": [["Ti", "4a", 0, 0, 0], ["As", "8f", 0.1945, 0.3665, 0.1988], ["O", "4e", 0, 0.4716, 0.25], ["O", "8f", 0.1061, 0.1817, 0.13], ["O", "8f", 0.1296, 0.1607, 0.6466], ["O", "8f", 0.2407, 0.0084, 0.9227]], "relaxed_in": "r²SCAN", "starting_structure": "a measured one from the Crystallography Open Database"}, "values": {"band_gap_eV": 4.58, "gap_type": "indirect", "valence_top_at": "near k = (0.1, 0, 0.29)", "conduction_bottom_at": "zone-boundary point k = (0, 1, 0)", "least_direct_gap_eV": 4.81, "least_direct_gap_at": "Γ", "band_gap_with_spin_orbit_eV": 4.58}, "ground_state": {"method": "r²SCAN", "program": "dft", "energy_above_hull_meV_per_atom": 0, "band_gap_eV": 3.28, "magnetic_order": "none"}, "notes_on_the_results": {"notes": ["Spin–orbit coupling doesn't change the gap in r²SCAN on this structure, and so is taken not to change HSE06's."]}, "run_times": {"this_property": ["HSE06 single point with band energies (20 atoms, 30 k-points, bands at 3 k-points): 2.8 min on 16 vCPUs (Intel Xeon).", "r²SCAN+SOC single point with band energies (20 atoms, 45 k-points, with a search for the band edges): 3.3 min on 16 vCPUs (AMD EPYC).", "Together these used 99 vCPU-minutes.", "Of these, the runs added for a study of the band edges with spin–orbit coupling used 53 vCPU-minutes."]}}